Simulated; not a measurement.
{"formula": "AgSb2F11", "space_group": "I4/mcm", "property": "dielectric response", "method": {"name": "r²SCAN perturbation theory, at 0 K", "program": "dft", "known_error": "In our tests against measurements, in r²SCAN, electronic permittivities under 5, in transition metals' compounds, were typically 10% off (4 crystals), and static ones under 20 were 4% off (85, mostly measured at room temperature)."}, "notes": ["The indices and the reflectance, at normal incidence, hold well below the gap and above the vibrations, and the polarisability is by Clausius and Mossotti's relation. A single permittivity is a mean over directions, and the single index and the reflectance follow from the mean electronic permittivity. The principal indices are listed lowest first, and the birefringence is their spread.", "Tensors have x along a and y in the plane of a and b, and a Born tensor is that of the atom at its site's listed position, with a row for each direction of the field. An element's sites are numbered in the structure's order.", "The listed frequencies are harmonic, at Γ and transverse, with each degenerate set given once, and a negative one is imaginary. Stability away from Γ wasn't calculated.", "The values leave out spin–orbit coupling.", "The remaining notes are on the crystal's structure and ground state.", "r²SCAN puts Cu's and Ag's filled d levels too high, so such a compound's gap is typically 1 to 2 eV too narrow, and can close.", "With spin–orbit coupling a gap in r²SCAN is usually too narrow, so it needn't be nearer the real one than the gap without."], "caution": "Some of these results are doubtful; see the notes after them.", "values": {"static_permittivity": 5.77, "electronic_permittivity": 2.21, "ionic_permittivity": 3.55, "refractive_index": 1.49, "principal_refractive_indices": [1.472, 1.495, 1.495], "birefringence": 0.023, "reflectance_below_the_gap": 0.038, "electronic_polarisability_Å3_per_formula_unit": 15.0, "static_permittivity_tensor": [[5.99, 0, 0], [0, 5.99, 0], [0, 0, 5.32]], "electronic_permittivity_tensor": [[2.24, 0, 0], [0, 2.24, 0], [0, 0, 2.17]], "born_charges_e": [{"site": "Ag", "mean": 1.4, "tensor": [[1.43, 0, 0], [0, 1.43, 0], [0, 0, 1.35]]}, {"site": "Sb", "mean": 4.21, "tensor": [[4.42, 0.2, 0], [0.2, 4.42, 0], [0, 0, 3.8]]}, {"site": "F1", "mean": -1.32, "tensor": [[-1.72, -1.03, 0], [-1.03, -1.72, 0], [0, 0, -0.51]]}, {"site": "F2", "mean": -0.8, "tensor": [[-0.94, -0.28, 0], [-0.28, -0.94, 0], [0, 0, -0.54]]}, {"site": "F3", "mean": -0.86, "tensor": [[-0.81, -0.2, -0.24], [-0.18, -0.86, -0.27], [-0.21, -0.29, -0.92]]}], "infrared_active_frequencies_cm-1": [55, 57, 82, 100, 118, 199, 216, 225, 244, 256, 261, 283, 297, 446, 613, 649, 655, 697], "permittivity_that_each_adds": [0.79, 0.84, 0.39, 0.02, 0.01, 0.0, 0.31, 0.61, 0.01, 0.01, 0.14, 0.07, 0.0, 0.1, 0.04, 0.1, 0.11, 0.02], "other_optical_frequencies_cm-1": [-27, 30, 47, 48, 49, 56, 72, 80, 87, 94, 102, 129, 136, 143, 148, 166, 175, 177, 178, 210, 227, 236, 266, 269, 279, 281, 283, 284, 285, 292, 294, 551, 563, 603, 605, 619, 648, 650, 655, 657, 692, 711], "highest_polar_longitudinal_frequency_cm-1": 709}, "structure": {"cell": {"a": 9.122, "c": 10.527}, "sites": [["Ag", "4a", 0, 0, 0.25], ["Sb", "8h", 0.1594, 0.6594, 0], ["F", "4d", 0, 0.5, 0], ["F", "8h", 0.3032, 0.8032, 0], ["F", "32m", 0.0519, 0.2428, 0.3728]], "relaxed_in": "r²SCAN", "starting_structure": "a calculated one from the Alexandria database"}, "ground_state": {"method": "r²SCAN", "program": "dft", "energy_above_hull_meV_per_atom": 18, "magnetic_order": "none"}, "notes_on_the_results": {"notes": ["Of the 3.55 that the ions add to the mean permittivity, 0.84 comes from the vibration at 57 cm⁻¹ (kinetic energy 40% Ag, 36% F and 25% Sb), 0.79 from that at 55 cm⁻¹ (79% Ag and 14% F) and 0.61 from that at 225 cm⁻¹ (75% F and 25% Sb).", "The lowest optical vibration's kinetic energy is 100% F, and the highest one's 86% F and 14% Sb.", "The lowest frequency is too near zero to tell whether the crystal would distort, since for such a vibration a real one under 29 cm⁻¹ can't be told from an imaginary one.", "By site, the lowest vibration's kinetic energy is 48% F3, 39% F2 and 13% F1.", "The structure's symmetry forbids piezoelectricity."]}, "run_times": {"this_property": ["r²SCAN DFPT Γ-point phonons, permittivity and Born charges with their ground state (28 atoms, 45 k-points, further k-points of its own for the field's response): 89 s on 16 vCPUs (AMD EPYC)."]}}